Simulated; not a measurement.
{"formula": "SrCa8Mg4", "space_group": "I4/mmm", "property": "plasma frequency and Fermi velocity", "method": {"name": "r²SCAN", "program": "The DFT code and BoltzTraP2 26.3.1", "known_error": "In our tests on 28 metals, its plasma frequencies missed the measured ones by 13% in the median and were mostly too high, most of all in the magnets Fe and FeSn, at 1.7 and 2.6 times the measured."}, "notes": ["BoltzTraP2 interpolated the bands from 6736 irreducible k-points. The sums over the Fermi surface are at 300 K, without spin–orbit coupling. The plasma frequency is Drude's, unscreened. All electrons are taken to have one mean free path λ, which isn't calculated. Correlations that make electrons heavier are left out.", "These are the figures of the magnetic order that is given, and can change much with that order."], "caution": "The crystal's structure or ground state is in some doubt; see the notes after the results.", "structure": {"cell": {"a": 11.97, "c": 6.791}, "sites": [["Sr", "2a", 0, 0, 0], ["Ca", "8i", 0.3438, 0, 0], ["Ca", "8j", 0.2852, 0.5, 0], ["Mg", "8f", 0.25, 0.25, 0.25]], "relaxed_in": "r²SCAN", "starting_structure": "a calculated one from the Alexandria database"}, "values": {"plasma_frequency_eV": 3.41, "rms_fermi_velocity_1e5_m_per_s": 4.36, "resistivity_times_mean_free_path_1e-16_ohm_m2": 20.4, "lowest_plasma_frequency_eV": 2.82, "highest_plasma_frequency_eV": 4.36, "resistivity_times_mean_free_path_along_best_axis_1e-16_ohm_m2": 14.2, "resistivity_times_mean_free_path_along_worst_axis_1e-16_ohm_m2": 26.1}, "ground_state": {"method": "r²SCAN", "program": "dft", "energy_above_hull_meV_per_atom": 49, "magnetic_order": "ferromagnetic", "kind_of_order_is_decided_in_this_method": false}, "notes_on_the_results": {"notes": ["The plasma frequency is 2.82 eV in the ab plane and 4.36 along c, with a root mean square of 3.41.", "The resistivity times λ is 26.1 × 10⁻¹⁶ Ω m² in the ab plane and 14.2 along c, with a harmonic mean of 20.4.", "The mean plasma frequency is 2.34 eV for the majority spin and 2.48 eV for the minority spin, which add in squares. In these sums the two spins have 0.46 and 0.42 states per eV and atom, with root-mean-square velocities of 4.14 and 4.58 × 10⁵ m/s. With one relaxation time, the current's spin polarisation is 6%, in favour of the minority spin.", "The remaining notes are on the crystal's structure and ground state.", "The magnetic order is undecided, since no order with opposed spins was tried. DFT often gives a metal weak moments that the real one lacks, so this one's may not be real."]}, "run_times": {"this_property": ["r²SCAN single point with band energies, 22 runs (13 atoms, 180 k-points, spin-polarised): from 27 s (bands at 60 k-points) to 2.2 min (bands at 842 k-points) on 16 vCPUs (AMD EPYC), summing to 31 min.", "BoltzTraP2, band interpolation and Boltzmann transport, 6 runs (13 atoms): from 5 s (30 bands, 26 irreducible k-points) to 63 s (30 bands, 2,376 irreducible k-points) on 4 vCPUs (AMD EPYC), summing to 99 s.", "BoltzTraP2, band interpolation and Boltzmann transport (13 atoms, 30 bands, 6,736 irreducible k-points): 5.3 min on 32 vCPUs (AMD EPYC).", "Together these used 11 vCPU-hours."]}}